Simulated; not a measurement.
{"film": "Mo5Si3", "face": "Mo₅Si₃(110)", "precursor": "MoBr4", "co_reactants": ["SiH4", "H2"], "about": "A calculated cycle of thermal atomic layer deposition (ALD), in growth on one face of the film itself, so it says nothing of nucleation on another material. Its values are calculated, and use a measurement only where they say so. The precursor and the process may never have been tried, and volatility wasn't calculated. * marks an adsorbed species, (g) a gas and (s) a solid. Formulas show which atoms are joined, and no multiple bonds.", "caveat": "In rev-vdW-DF2's tests of this slab with Cl, CO and an adatom, a finer k-mesh than the energies' moved an energy of adsorption by up to 0.01 eV (0.7%), a wider cell (where the site was the same) by 0.010 eV (0.5%), and more held layers by 0.11 eV (5.8%), where the percentages are of those energies' mean size.", "series": ["Thermal ALD on Mo₅Si₃(110) with SiH4 and then H2, in which the metal's precursor changes", "Thermal ALD on Mo₅Si₃(110) from MoBr4, in which the co-reactant changes", "Thermal ALD from MoBr4 and SiH4 and then H2, in which the film or its face changes"], "conditions": "MoBr4 at 10 Pa for 2 s, then SiH4 at 100 Pa for 10 s, then H2 at 100 Pa for 10 s, each followed by 5 s in vacuum.", "method": {"slab": "The slab was cut from the crystal at rev-vdW-DF2's lattice (a = 9.661, c = 4.905 Å), and is 6.8 Å thick, with its lowest 39% of atoms held and Si outermost. In rev-vdW-DF2 it had the lowest surface energy of 18 endings of 3 low-index faces that aren't polar, each in its smallest cell, at chemical potentials midway between those of the film's equilibria with its two neighbouring solids.", "dft": "Plane-wave PAW DFT in our DFT code. Each adsorbed fragment and each step was calculated alone on a slab about 11 to 14 Å wide. Learned potentials proposed poses and paths, and rev-vdW-DF2 gave the structures and the adsorbates' harmonic vibrations. r²SCAN+rVV10, optB88-vdW and RPBE are single points on those. optB88-vdW is close kin to rev-vdW-DF2, so their agreement shows little. RPBE has no dispersion, and can leave a molecule unbound on those structures, which acts as a false barrier to its landing, so its kinetics means little for bulky precursors.", "network": "The steps were listed by rule: the loss of each ligand, the scissions of small fragments, chosen transfers of H and of ligands, and the ways to volatile products. A step outside that list may be faster. A metal complex or silane that any of our cycles doses is taken only in the pose in which it lands, even where a step makes it on the face. Some have a form that is lower by 0.2 to about 2 eV, so such a step can be far too slow.", "rates": "Harmonic transition-state theory, on the adsorbates' own modes less a saddle's lowest, with those under 50 cm⁻¹ raised to that, and ideal gases with their full entropy. There's no tunnelling, and equivalent paths count once. Diffusion and a molecule's landing in its adsorbed state are assumed to have no barrier. An atom joins or leaves a solid, with no barrier, as a bare adatom. On a flat face a lone one usually lies well above the solid, so the last ligand may leave more easily at a real step or island. A metal atom can also do so with one of the face's O, as at a kink, and in a further run with one halogen. Either can give etching, which may or may not be real. Where DFT's layers of a compound film's own elements, or of Al or Zn, gather into islands, atoms also pass straight between those and the solids, which can speed etching as well as growth, though a step's values are a lone adatom's. Other atoms first have to leave theirs.", "simulation": "Our own mean-field rate equations, with 15 sites a nm² and nothing fitted to measurements, ran from the clean face for up to 100 cycles. Residues can go on building up for thousands, so even a growth that isn't marked as still changing may later fall, or stop. By-products never return, one with a metal, Si or B but no C or H leaves no faster than its vapour pressure in that functional allows (where it isn't also a reactant, and the calculated solids and 100 Pa of O2 can make it up; RPBE's is often many powers of ten above the others', and can give false etching), and the face keeps its structure. In a cycle, residues stay on top and block the face, and a solid that their chemical potentials favour is only noted. The precursor was also run by itself, on the steps that all its cycles on this face share, and once more with its metal's carbides, nitrides, oxides and phosphides free to grow and one atomic layer of the film within reach. Any carbon of its own can also become graphite, with no barrier, in a third such run, and in no other. In those three its own O, and its N except on a nitride, are crowded as its other fragments are. No other solid has a surface of its own, so the model can miss the growth of an oxide that ends a real window. The cycles ended sooner only where they repeated exactly, or were very slow to integrate. Any others are marked as still changing if their deposit varied by over 5% plus 0.005 atoms a nm² in the last 30, unless they swing. A swing's mean can depend on the time steps. The metal and each calculated compound of the film's two elements can grow, with no barrier to nucleation or to mixing, though a bare metal atom reaches a compound only through its pure solid, and one atomic layer of the earlier film can react in each cycle, or in the whole of a reactant's run by itself. Many windows rest on that depth. Si or B that nothing takes up stays adsorbed, so its dose limits itself by assumption. Bare foreign adatoms that are under 1e-20 a site name no solid, unless the face also holds islands of them, or bare carbon chains.", "crowding": "A fragment's binding weakens as in DFT's layers of it, or of one with the same two or more atoms other than H, and steeply beyond the densest, which a small cell can make too sharp for a large ligand. Any other, and NH3, is raised by the layer's spreading pressure times its van der Waals footprint, and if it's volatile by at most its binding. Any attraction in DFT's layers is left out, unless single atoms gather into islands. A gas with a calculated vapour pressure counts as volatile above 1e-4 Pa, a sharp switch that can itself start or stop the growth. Only this cycle's own layers lend their curves, so another cycle on this face may crowd the same fragment differently. A molecule that may lie on top of the layer takes almost no room, so one that evaporates slowly can pile up past a layer. A metal complex's saddle is raised as its reactants are, and any other by the mean of its two sides. There are no hydrogen bonds between unlike species, so NH3 and H2O are hindered too much. In 5678 of our rev-vdW-DF2 calculations of a fragment or a saddle in a layer of another, made after this rule was chosen, the mean rise was 0.52 eV, and 0.80 eV by this rule, whose mean error was 0.50 eV (77% of the rises' mean size). 40% of those layers were of O, CO, Cl or F, and 75% on pure metals. A full layer can jam, since a step's products need their whole size in it, which can give a false lack of growth. Growth can be very sensitive to those sizes: making one residue 7% smaller cut one cycle's a hundredfold, and giving fragments that differ only in H their own sizes, in place of one, moved some onsets by over 200 K, in several functionals alike. The model also assumes that H crowds only H, that bare metal atoms crowd only each other, that a co-reactant's own O, N, halogen, Si, B, Al or Zn species crowd only each other (but for O beside a halide or oxide precursor), and that all the rest crowd each other. In DFT's layers those groups do crowd each other. The assumption stands in for a real layer's defects and for reactions on top of it, so the groups' amounts can add up to more than a real face holds. One further run has a single group."}, "checks_against_measurements": ["This model missed our pass mark against published processes (70% of each outcome right, and temperatures within 50 K, better than guessing their median and 75% in order). So did an earlier version, whose cases guided its changes. It ran at its own doses, on flat faces, and is fitted to no case, but wasn't built blind to any. Growth counted, self-limited or not, at any temperature that the paper tried, unless one foreign solid stayed favoured. The figures are rev-vdW-DF2's. Its new cases are too few for a pass. Of 6 processes that grew the metal, it grew it in 3, but all of those are just old cases with one more dose. In 6 that grew an oxide or a nitride, it grew no metal, but nothing else either. For 7 precursors, its temperatures of decomposition were a mean 219 K from the published ones (42% of the absolute temperature; +162 K with its sign), or 120 K (23%; +40 K) if their carbon can become graphite, against 85 K for guessing their median. Many of the published ones are only upper bounds, and one is disputed. On the old cases, which are no test of the changes, it grew the metal in 19 of the 24 that did (RPBE in 4, and rev-vdW-DF2 in 2 if every adsorbate crowds every other), and wrongly in 3 of the 11 that didn't. It was off by 78 K (16%; +58 K) in 18 lowest reported temperatures of growth, against 47 K for guessing, and by 267 K (50%; +255 K) in 8 of decomposition, or 126 K (24%; +37 K) with graphite, against 86 K. Temperatures outside 50 to 650 °C count as those ends, and without graphite 9 of the 15 precursors didn't decompose below 650 °C. Most of the processes that grew the metal burn the ligands of Ru, Rh or Ir, and none confirms the model's growth from a chloride, or of a silicide or an aluminide.", "The model also missed our pass mark on published processes for Co, Cu, Ni, Pt, W and four nitrides, with no silicide or aluminide among them. They were listed beforehand, but the model was then changed after runs on closely related cycles, and a few weren't calculated. In rev-vdW-DF2 it grew the metal in 13 of 15 that did (7 if every adsorbate crowds every other, and 4 in RPBE), though two of those were only a Cu precursor's own decomposition. The count stayed at 13 until more of nitrogen's steps were added, which made it 14, but that came after these results had been seen, so the gain is no test. It grew the metal in just 2 of 12 more that had been set aside as poorer tests. It grew a conducting nitride in 2 of 10 that did, and only from 450 °C. Of 28 that gave an oxide, another nitride or nothing, it wrongly grew the conductor in 11 (4 with that crowding), and nothing in 14. With O₂ or O₃ as the only co-reactant, all 12 processes of Co, Cu, Ni and W really gave oxides, but it gave the metal in 7. It was off by a mean 122 K (23% of the absolute temperature; +89 K with its sign) in 11 lowest reported temperatures of growth, most of all on the nitrides, against 79 K for guessing their median. In 11 temperatures of decomposition, many only bounds and none on Cu or Ni, it was off by 264 K (51%; +264 K), or 135 K (26%; +84 K) with graphite, against 66 K. Those figures count as 650 °C the 2 that didn't grow below that, and the 7 that didn't decompose (1 with graphite).", "Against the tabulated enthalpies of 26 whole reactions of 12 precursors (halides, carbonyls and RuO₄), for each molecule of precursor, the mean absolute error was 1.57 eV (47% of the mean size) in rev-vdW-DF2, 1.59 (47%) in r²SCAN+rVV10, 1.94 (57%) in optB88-vdW and 1.76 (52%) in RPBE. Every one was too far uphill in every method, so the methods' spread doesn't show this error. VASP repeated three of them in all but RPBE, and was a further 0.05 to 0.36 eV uphill (2% to 13% of the error). In rev-vdW-DF2, 93 differences between them of over 0.3 eV (5.1 on average) were 15% off, and 95% had the right sign. So rev-vdW-DF2 missed our pass mark (0.5 eV and 15%). For 3 that burn two precursors' ligands, the mean absolute error was 5.53 eV (8.9% of the mean size) in rev-vdW-DF2, 4.46 (7.1%) in r²SCAN+rVV10, 5.67 (9.1%) in optB88-vdW and 4.88 (7.8%) in RPBE. So rev-vdW-DF2 missed our pass mark (the same).", "Against 15 barriers of small molecules on Ru, Rh, Ir and NiAl, derived from measurements (three are those of functionals that match molecular beams, one of them RPBE), the mean absolute error was 0.41 eV (46% of the mean size) in rev-vdW-DF2, 0.50 (55%) in r²SCAN+rVV10, 0.35 (39%) in optB88-vdW and 0.16 (18%) in RPBE. On average rev-vdW-DF2 put the 7 from the gas 0.56 eV (77%) too low, the 5 splittings on the surface 0.29 eV (31%) too low and the 3 recombinations 0.28 eV (22%) too high. In rev-vdW-DF2, 29 differences between them of over 0.2 eV (0.87 on average) were 58% off, and 86% had the right sign. So rev-vdW-DF2 missed our pass mark (0.2 eV and 25%, with differences under 50% off and 85% right in sign). RPBE met it. Trends between faces are barely tested. No measured case had a halogen, a precursor or a large ligand, or was on Mo or a silicide.", "Against 9 binding energies of H, O and small molecules on Ru, Rh and Ir, derived from measurements, the mean absolute error was 0.33 eV (29% of the mean size) in rev-vdW-DF2, 0.49 (43%) in r²SCAN+rVV10, 0.33 (29%) in optB88-vdW and 0.29 (25%) in RPBE. In rev-vdW-DF2, all of them were too strong. RPBE's error is mostly that of NH₃ and two alkanes, which it binds too weakly or not at all. In rev-vdW-DF2, 7 differences between them of over 0.2 eV (0.61 on average) were 25% off, and 100% had the right sign. So rev-vdW-DF2 missed our pass mark (0.2 eV and 25%, with differences under 50% off and 85% right in sign). Trends between faces are barely tested. No measured case had a halogen, a precursor or a large ligand, or was on Mo or a compound."], "this_network": {"fragments": 25, "steps": {"with a saddle": 27, "with no saddle on their lowest proposed path": 4, "with an estimated top": 3, "dropped, since a fragment of theirs falls apart by itself": 1}, "layers": 6}, "how_steps_are_given": "Each functional's list is the reaction energy and the barrier (electronic, in eV), and log10 of the rate constant per second at 200, 300 and 400 °C. All are for the bare face, and count from reactants that lie apart, so crowding changes them. A rate is the constant times each reactant's coverage, and a landing's is for one site at its dose's pressure. The bonds and the prefactor are rev-vdW-DF2's, and the prefactor goes with the electronic barrier at 300 °C. The lists of fastest steps rank only scissions, chosen transfers and desorption, and not additions or most other reverse steps, which may be faster.", "cycle": {"simulation": "rev-vdW-DF2's at 400 °C", "outcome": "self-limited growth, off the film's composition", "its last cycle's balance for each Mo atom, to two figures, without traces but with side reactions, which an endless supply of gas can make huge": "5.2 MoBr4(g) + 4.7 SiH4(g) → MoSi2(s) + 4.2 MoBr3(g) + 2.7 SiBr2(g) + 8.1 H2(g) + 2.8 HBr(g)", "doubt": "For its gases to leave at 400 °C, the model's crowding has to weaken their binding: MoBr3's by at least 2.6 eV. On a real face they may stay, or react in another way.", "route": "One closed route along that cycle's net flows, for one unit of MoSi2. Others run beside it, so its net reaction needn't be the balance. On balance this route takes up no H2.", "net": {"reaction": "MoBr4(g) + 4 SiH4(g) → MoSi2(s) + 2 SiBr2(g) + 8 H2(g)", "electronic energy, and free energy at 200, 300 and 400 °C with each gas at 1 bar, in eV": {"rev-vdW-DF2": [-1.43, -4.36, -4.91, -5.47], "r²SCAN+rVV10": [-0.5, -3.43, -3.98, -4.54], "optB88-vdW": [-0.75, -3.68, -4.23, -4.79], "RPBE": [-0.62, -3.55, -4.1, -4.66]}, "agreement": "The functionals agree on the sign at 300 °C, where they differ by up to 0.93 eV, or 22% of its mean size.", "by_other_methods": {"about": "Enthalpy at 298 K, partly from measurement. The gases and the solid's free atoms are in each method, in Gaussians, with rev-vdW-DF2's vibrations. The atoms condense by their elements' measured enthalpies of sublimation (CRC Handbook, 2000), and a compound forms from its elements in rev-vdW-DF2. It has no spin–orbit coupling, whose lowering of a heavy atom would put deposition further downhill. No rate or simulation uses it. Against the tabulated enthalpies of 12 reductions of gaseous halides and oxides by H₂, the mean absolute error was 0.46 eV (20% of the mean size) in ωB97M-V, 0.55 (23%) in ωB97M(2) and 0.35 (15%) in CCSD(T). So ωB97M-V missed our pass mark (0.5 eV and 15%). On the 26 reactions by which the slabs' methods were checked, the mean absolute error was 0.72 eV (21% of the mean size) in ωB97M-V, 0.85 (25%) in ωB97M(2) and 0.32 (9.4%) in CCSD(T). On the 3 that burn ligands, the mean absolute error was 1.68 eV (2.7% of the mean size) in ωB97M-V, 1.68 (2.7%) in ωB97M(2) and 0.32 (2.1%) in CCSD(T) (on the 1 that gave a value). No scored case had Rh or Ir.", "enthalpy_at_25_°C_eV": {"CCSD(T)": -2.19, "ωB97M-V": -2.22, "ωB97M(2)": -1.73}}}, "doses": [{"dose": "MoBr4", "sum": "MoBr4(g) + 4 Si* → MoSi2(s) + 2 SiBr2(g)", "steps": [{"step": "MoBr4(g) → MoBr4*", "rev-vdW-DF2": [-3.17, 0.0, 3.6, 3.6, 3.5], "r²SCAN+rVV10": [-3.04, 0.0, 3.6, 3.6, 3.5], "optB88-vdW": [-3.13, 0.0, 3.6, 3.6, 3.5], "RPBE": [-1.44, 0.0, 3.6, 3.6, 3.5]}, {"step": "MoBr4* → MoBr3* + Br*, with no saddle by assumption", "note": "Many starts of MoBr4* fell apart as they relaxed on the learned potential PET-MAD, so the simulation lets it split and rejoin with no saddle, beside any path that has one. DFT didn't test that.", "reaction_energy_eV": {"rev-vdW-DF2": -2.21, "r²SCAN+rVV10": -2.31, "optB88-vdW": -2.1, "RPBE": -1.96}}, {"step": "MoBr3* → MoBr2* + Br*", "rev-vdW-DF2": [-0.35, 0.46, 7.3, 8.1, 8.7], "r²SCAN+rVV10": [-0.41, 0.45, 7.4, 8.2, 8.8], "optB88-vdW": [-0.33, 0.49, 7.0, 7.9, 8.6], "RPBE": [-0.2, 0.5, 6.9, 7.8, 8.5], "bonds_at_the_saddle": "Mo–Br 4.01 Å", "log10_prefactor": 12.2}, {"step": "MoBr2* → MoBr* + Br*", "rev-vdW-DF2": [0.49, 1.37, -1.7, 0.8, 2.6], "r²SCAN+rVV10": [0.52, 1.46, -2.7, 0.0, 1.9], "optB88-vdW": [0.46, 1.36, -1.6, 0.9, 2.7], "RPBE": [0.39, 1.13, 0.9, 3.0, 4.5], "bonds_at_the_saddle": "Mo–Br 3.88 Å", "log10_prefactor": 12.9}, {"step": "MoBr* → Mo* + Br*", "rev-vdW-DF2": [0.52, 1.34, -1.3, 1.1, 2.9], "r²SCAN+rVV10": [0.58, 1.43, -2.3, 0.3, 2.2], "optB88-vdW": [0.5, 1.32, -1.1, 1.3, 3.1], "RPBE": [0.45, 1.15, 0.7, 2.8, 4.3], "bonds_at_the_saddle": "Mo–Br 3.49 Å", "log10_prefactor": 12.9}, {"step": "Br* + Si* → SiBr*", "times": "2", "rev-vdW-DF2": [0.26, 1.01, 2.1, 3.9, 5.3], "r²SCAN+rVV10": [0.26, 1.18, 0.2, 2.4, 4.0], "optB88-vdW": [0.2, 0.95, 2.7, 4.5, 5.7], "RPBE": [0.1, 1.1, 1.1, 3.1, 4.6], "bonds_at_the_saddle": "Si–Br 2.64 Å", "log10_prefactor": 12.8}, {"step": "SiBr* + Br* → SiBr2*", "times": "2", "rev-vdW-DF2": [0.48, 1.05, 1.7, 3.6, 5.0], "r²SCAN+rVV10": [0.52, 1.16, 0.5, 2.6, 4.1], "optB88-vdW": [0.44, 1.04, 1.8, 3.7, 5.1], "RPBE": [0.39, 1.02, 2.0, 3.9, 5.2], "bonds_at_the_saddle": "Br–Si 2.74 Å", "log10_prefactor": 12.9}, {"step": "SiBr2* → SiBr2(g)", "times": "2", "rev-vdW-DF2": [2.64, 2.64, -10.1, -5.4, -2.1], "r²SCAN+rVV10": [2.96, 2.96, -13.5, -8.2, -4.5], "optB88-vdW": [2.63, 2.63, -10.0, -5.3, -2.0], "RPBE": [1.8, 1.8, -1.2, 2.0, 4.2], "log10_prefactor": 17.8}, {"step": "Mo* → Mo(s)", "reaction_energy_eV": {"rev-vdW-DF2": -1.62, "r²SCAN+rVV10": -1.6, "optB88-vdW": -1.6, "RPBE": -1.41}}, {"step": "1/2 Mo(s) + Si* → 1/2 MoSi2(s)", "times": "2", "reaction_energy_eV": {"rev-vdW-DF2": -0.9, "r²SCAN+rVV10": -0.98, "optB88-vdW": -0.83, "RPBE": -0.88}}]}, {"dose": "SiH4", "sum": "4 SiH4(g) → 8 H2(g) + 4 Si*", "steps": [{"step": "SiH4(g) → SiH4*", "times": "4", "rev-vdW-DF2": [-1.12, 0.0, 5.2, 5.1, 5.1], "r²SCAN+rVV10": [-1.26, 0.0, 5.2, 5.1, 5.1], "optB88-vdW": [-1.0, 0.0, 5.2, 5.1, 5.1], "RPBE": [-0.52, 0.0, 5.2, 5.1, 5.1]}, {"step": "SiH4* → SiH3* + H*, with no saddle by assumption", "times": "4", "note": "Many starts of SiH4* fell apart as they relaxed on the learned potential PET-MAD, so the simulation lets it split and rejoin with no saddle, beside any path that has one. DFT didn't test that.", "reaction_energy_eV": {"rev-vdW-DF2": -0.72, "r²SCAN+rVV10": -0.73, "optB88-vdW": -0.76, "RPBE": -0.71}}, {"step": "SiH3* → SiH2* + H*", "times": "4", "rev-vdW-DF2": [0.0, 0.61, 6.9, 7.9, 8.7], "r²SCAN+rVV10": [0.0, 0.59, 7.1, 8.1, 8.8], "optB88-vdW": [0.0, 0.64, 6.5, 7.6, 8.4], "RPBE": [0.01, 0.56, 7.4, 8.3, 9.0], "bonds_at_the_saddle": "Si–H 1.83 Å", "log10_prefactor": 13.3}, {"step": "SiH2* → SiH* + H*", "times": "4", "rev-vdW-DF2": [-0.3, 0.32, 9.5, 10.0, 10.4], "r²SCAN+rVV10": [-0.38, 0.19, 10.9, 11.2, 11.4], "optB88-vdW": [-0.24, 0.39, 8.8, 9.4, 9.9], "RPBE": [-0.25, 0.24, 10.3, 10.7, 10.9], "bonds_at_the_saddle": "Si–H 1.88 Å", "log10_prefactor": 12.8}, {"step": "SiH* → Si* + H*", "times": "4", "rev-vdW-DF2": [0.0, 0.35, 9.8, 10.4, 10.8], "r²SCAN+rVV10": [0.0, 0.4, 9.2, 9.9, 10.4], "optB88-vdW": [0.08, 0.36, 9.7, 10.3, 10.7], "RPBE": [-0.04, 0.26, 10.7, 11.2, 11.5], "bonds_at_the_saddle": "Si–H 2.01 Å", "log10_prefactor": 13.5}, {"step": "2 H* → H2*", "times": "8", "note": "Its top is the highest of several saddles.", "rev-vdW-DF2": [1.01, 1.18, 2.1, 4.3, 6.0], "r²SCAN+rVV10": [1.17, 1.29, 0.9, 3.4, 5.2], "optB88-vdW": [0.96, 1.14, 2.5, 4.7, 6.3], "RPBE": [0.86, 1.11, 2.8, 5.0, 6.5], "bonds_at_the_saddle": "H–H 0.76 Å", "log10_prefactor": 14.8}, {"step": "H2* → H2(g)", "times": "8", "rev-vdW-DF2": [0.06, 0.06, 11.4, 11.4, 11.3], "r²SCAN+rVV10": [0.05, 0.05, 11.5, 11.4, 11.4], "optB88-vdW": [0.07, 0.07, 11.3, 11.2, 11.2], "RPBE": [-0.01, 0.0, 12.2, 12.0, 11.8], "log10_prefactor": 11.9}]}]}, "competing_reactions": {"fastest_steps_of_each_reactant_and_ligand": {"MoBr4*": [{"step": "MoBr4* + Si* → MoBr3* + SiBr*", "note": "Its top isn't a converged saddle, but is held where a learned potential's was.", "rev-vdW-DF2": [-1.95, 0.0, 13.0, 13.1, 13.1], "r²SCAN+rVV10": [-2.05, 0.0, 13.0, 13.1, 13.1], "optB88-vdW": [-1.9, 0.0, 13.0, 13.1, 13.1], "RPBE": [-1.86, 0.0, 13.0, 13.1, 13.1], "log10_prefactor": 13.1}, {"step": "MoBr4* → MoBr3* + Br*, with no saddle by assumption", "values": "as above"}, {"step": "MoBr4* → MoBr3* + Br*", "note": "Its lowest proposed path had no saddle. Any further barrier is the height of a pose on that path over the lowest one.", "rev-vdW-DF2": [-2.21, 0.36, 9.0, 9.8, 10.3], "r²SCAN+rVV10": [-2.31, 0.28, 9.9, 10.5, 10.9], "optB88-vdW": [-2.1, 0.41, 8.5, 9.3, 9.9], "RPBE": [-1.96, 0.69, 5.6, 6.9, 7.9], "log10_prefactor": 12.9}, {"step": "MoBr4* → MoBr4(g)", "rev-vdW-DF2": [3.17, 3.17, -14.7, -9.0, -5.0], "r²SCAN+rVV10": [3.04, 3.04, -13.2, -7.8, -4.0], "optB88-vdW": [3.13, 3.13, -14.2, -8.6, -4.7], "RPBE": [1.44, 1.44, 3.8, 6.2, 7.9], "log10_prefactor": 18.9}], "SiH4*": [{"step": "SiH4* → SiH3* + H*, with no saddle by assumption", "values": "as above"}, {"step": "SiH4* → SiH3* + H*", "note": "Its top isn't a converged saddle, but is held where a learned potential's was.", "rev-vdW-DF2": [-0.72, 0.2, 10.9, 11.3, 11.6], "r²SCAN+rVV10": [-0.73, 0.23, 10.6, 11.1, 11.4], "optB88-vdW": [-0.76, 0.16, 11.4, 11.7, 11.9], "RPBE": [-0.71, 0.22, 10.7, 11.1, 11.4], "log10_prefactor": 13.1}, {"step": "SiH4* → SiH4(g)", "rev-vdW-DF2": [1.12, 1.12, 4.3, 6.3, 7.6], "r²SCAN+rVV10": [1.26, 1.26, 2.8, 5.1, 6.6], "optB88-vdW": [1.0, 1.0, 5.6, 7.3, 8.5], "RPBE": [0.52, 0.52, 10.7, 11.6, 12.2], "log10_prefactor": 16.1}], "H2*": [{"step": "H2* → H2(g)", "values": "as above"}, {"step": "H2* → 2 H*", "note": "Its top is the highest of several saddles.", "rev-vdW-DF2": [-1.01, 0.17, 9.3, 9.6, 9.8], "r²SCAN+rVV10": [-1.17, 0.12, 9.8, 10.1, 10.2], "optB88-vdW": [-0.96, 0.18, 9.2, 9.5, 9.8], "RPBE": [-0.86, 0.25, 8.5, 8.9, 9.2], "bonds_at_the_saddle": "H–H 0.76 Å", "log10_prefactor": 11.1}, {"step": "H2* + Br* → HBr* + H*", "note": "Its top is the highest of several saddles.", "rev-vdW-DF2": [1.01, 1.52, -5.8, -3.2, -1.4], "r²SCAN+rVV10": [1.0, 1.53, -6.0, -3.3, -1.5], "optB88-vdW": [1.05, 1.55, -6.2, -3.5, -1.6], "RPBE": [0.95, 1.47, -5.3, -2.8, -1.0], "bonds_at_the_saddle": "H–H 1.15 Å, H–Br 1.57 Å", "log10_prefactor": 10.1}]}, "the_precursor_alone": {"about": "One dose and purge of the precursor on the clean face at 400 °C, in rev-vdW-DF2's simulation.", "gases_given_off_less_taken_up_per_nm2": {"MoBr4(g)": -3.5, "MoBr3(g)": 0.56, "SiBr2(g)": 0.36, "Br2(g)": 0.0088}, "left_on_each_nm2": {"MoBr3*": 3.0, "SiBr2*": 1.3, "Br*": 0.079}, "doubt": "For its gases to leave at 400 °C, the model's crowding has to weaken their binding: MoBr3's by at least 2.6 eV. On a real face they may stay, or react in another way.", "one_of_its_routes": "3/8 Mo5Si3(s) + MoBr4(g) → 5/8 Mo3Si(s) + MoBr3* + 1/2 SiBr2*", "steps": [{"step": "MoBr4(g) → MoBr4*", "values": "as above"}, {"step": "MoBr4* → MoBr3* + Br*, with no saddle by assumption", "values": "as above"}, {"step": "3/4 Mo5Si3(s) → 5/4 Mo3Si(s) + Si*", "times": "1/2", "reaction_energy_eV": {"rev-vdW-DF2": 0.93, "r²SCAN+rVV10": 1.01, "optB88-vdW": 0.9, "RPBE": 0.94}}, {"step": "Br* + Si* → SiBr*", "times": "1/2", "values": "as above"}, {"step": "SiBr* + Br* → SiBr2*", "times": "1/2", "values": "as above"}]}, "by_thermodynamics": {"about": "Each reactant's most favourable overall reaction by itself or with the film, whatever its rate, among the calculated solids and this network's gases, by rev-vdW-DF2's free energy at 300 °C.", "MoBr4": {"reaction": "Mo5Si3(s) + MoBr4(g) → 2 Mo3Si(s) + SiBr4(g)", "electronic energy, and free energy at 200, 300 and 400 °C with each gas at 1 bar, in eV": {"rev-vdW-DF2": [-1.4, -1.19, -1.15, -1.11], "r²SCAN+rVV10": [-1.17, -0.96, -0.91, -0.87], "optB88-vdW": [-1.31, -1.1, -1.06, -1.01], "RPBE": [-1.0, -0.79, -0.75, -0.7]}, "agreement": "The functionals agree on the sign at 300 °C, where they differ by up to 0.40 eV, or 41% of its mean size."}, "SiH4": {"reaction": "1/7 Mo5Si3(s) + SiH4(g) → 5/7 MoSi2(s) + 2 H2(g)", "electronic energy, and free energy at 200, 300 and 400 °C with each gas at 1 bar, in eV": {"rev-vdW-DF2": [-0.77, -1.26, -1.35, -1.44], "r²SCAN+rVV10": [-0.77, -1.25, -1.34, -1.44], "optB88-vdW": [-0.55, -1.04, -1.13, -1.22], "RPBE": [-0.56, -1.04, -1.13, -1.23]}, "agreement": "The functionals agree on the sign at 300 °C, where they differ by up to 0.22 eV, or 18% of its mean size."}, "H2": "none"}, "decomposition_in_the_gas": {"method": "Single points in Gaussian bases in our DFT code, on PBE0-D3(BJ) structures, for the single steps that a search with the learned potential OrbMol-v2 found likeliest. Saddles have transition-state theory's rates, and bonds that break without one a ceiling, from rejoining at every collision. The rates are for 10 Pa of the vapour in 100 Pa of N2, and are forward ones alone, so less is lost where the products rejoin. Surfaces, chains and routes of several steps aren't counted, and can be far faster. Against 5 measured rates of silanes' and aluminium alkyls' eliminations at high pressure, the rates were off by a mean factor of 18.1 in ωB97M-V, 19.8 in PBE0-D3(BJ) and 86.0 in r²SCAN-D4. As free-energy barriers, in ωB97M-V, 8 differences between them of over 0.2 eV (0.68 on average) were 29% off, and 100% had the right sign. So ωB97M-V missed our pass mark (tenfold, with differences under 50% off and 85% right in sign). No transition metal's rate was checked, nor the slowing at low pressure. These rates aren't in the simulation.", "MoBr4": {"fastest_at_400_°C": "MoBr4 → MoBr3 + Br", "log10 of a ceiling on the calculated channels' forward rate per second at 200, 300 and 400 °C": {"ωB97M-V": [-12.1, -7.7, -4.7], "PBE0-D3(BJ)": [-14.4, -9.6, -6.3], "r²SCAN-D4": [-16.7, -11.4, -7.8], "ωB97M(2)": [-14.8, -9.8, -6.5], "CCSD(T)": [-13.7, -9.0, -5.8]}}, "SiH4": {"fastest_at_400_°C": "SiH4 → SiH2 + H2", "doubts": ["This molecule is one of the check's. At 837 °C and high pressure, ωB97M-V's rate for single molecules is 7.4 times too slow."], "log10 of the calculated channels' forward rate per second at 200, 300 and 400 °C": {"ωB97M-V": [-13.9, -9.4, -6.3], "PBE0-D3(BJ)": [-14.8, -10.2, -6.9], "r²SCAN-D4": [-15.2, -10.5, -7.2], "ωB97M(2)": [-14.9, -10.2, -7.0], "CCSD(T)": [-14.4, -9.8, -6.7]}}, "H2": {"fastest_at_400_°C": "H2 → 2 H", "log10 of a ceiling on the calculated channels' forward rate per second at 200, 300 and 400 °C": {"ωB97M-V": [-39.8, -31.6, -25.8], "PBE0-D3(BJ)": [-38.0, -30.1, -24.5], "r²SCAN-D4": [-39.4, -31.3, -25.6], "ωB97M(2)": [-39.8, -31.6, -25.8], "CCSD(T)": [-40.2, -31.9, -26.1]}}}}, "simulated_growth": {"about": "Simulated every 25 °C. Growth is the metal's atoms a nm² in the last cycle, and counts from 0.15. It's unlimited, as in chemical vapour deposition, if it's over 30 or if a dose of the precursor by itself still deposits over a quarter as much after 200 to 1,900 s of it, on the shared steps, which lack any traps or routes that this cycle's add. That deposit may then still be changing, by tenfold or more. What one reactant deposits otherwise is named at about that share, and etching is a net loss of the metal. Such rates assume an endless supply of gas. Self-limited growth needn't be saturated, since the cycle may clear the residues that stop a reactant by itself. A window is where growth is self-limited, the metal's share of the deposit is within 9 at.% of the film's, the precursor doesn't go on depositing with its residues, and no foreign solid is named. One is named only if it's favoured at the end of every dose (in unlimited growth, of the precursor's), among the elements and the incomplete set of compounds, nearly all binary, that were calculated. The face also has to hold over one atom a nm² of each of its foreign elements, even if only in whole ligands, so a solid may be favoured within a window too. Of several, the one that gains most for each of its atoms is named, though another may be more stable. Where the cycles swing, and no solid passes that test in all of them, one that passes it in over half of them is named. All four functionals put every checked deposition from a halide, a carbonyl or RuO4 too far uphill, by about half of its enthalpy's mean size, so a lack of growth, or etching, may be false even where they agree.", "doubt": "Any metal from the precursor by itself grows at this compound face's rates, though it would soon cover the face, so such growth may be false. MoBr3 leaves as fast as its vapour pressure in the model allows at 350 to 425 °C in rev-vdW-DF2; 400 to 500 °C in r²SCAN+rVV10; 375 to 475 °C in optB88-vdW. That rate is an upper bound, and the pressure can be several powers of ten off, so any etching, onset or end of growth there is unsure.", "rev-vdW-DF2": {"outcomes": {"50 to 350 °C": "no growth of Mo5Si3", "375 to 450 °C": "self-limited growth, off the film's composition", "475 to 650 °C": "self-limited growth, off the film's composition; a dose converts or removes nearly all of the main solid within reach, so the amounts may depend on that assumed depth"}, "°C": [100, 150, 200, 250, 300, 350, 400], "Mo in a cycle": [0, 0, 0, 0, 0, 0, 0.49], "Si in a cycle": [0, 0, 0, 0, 0, 0, 0.98], "Mo from the precursor alone": [0, 0, 0, 0, 0, 0, 0], "at_350_°C_where_the_cycles_give_no_growth": {"left_on_each_nm2": {"Si*": 18, "MoBr3*": 2.9, "MoBr2*": 0.089}, "most_limiting_step": "Br* + H* → HBr*, in the dose and purge of H2. Its barrier on the bare face is 2.02 eV. Made ten times faster both ways, it raises the growth a few cycles later from 0.0011 to 0.14, the most of 16 tried that pile up no residue. Over the last 20 of 200 more cycles the mean growth is 0.14 with that haste, and 0.0011 without."}}, "r²SCAN+rVV10": {"outcomes": {"50 to 400 °C": "no growth of Mo5Si3", "425 to 500 °C": "self-limited growth, off the film's composition", "525 to 650 °C": "self-limited growth, off the film's composition; a dose converts or removes nearly all of the main solid within reach, so the amounts may depend on that assumed depth"}, "°C": [100, 150, 200, 250, 300, 350, 400], "Mo in a cycle": [0, 0, 0, 0, 0, 0, 0.017], "Si in a cycle": [0, 0, 0, 0, 0, 0, 0.035], "Mo from the precursor alone": [0, 0, 0, 0, 0, 0, 0], "where_the_layer_swings_from_cycle_to_cycle_so_that_the_last_ones'_mean_is_given": "450 °C", "at_400_°C_where_the_cycles_give_no_growth": {"left_on_each_nm2": {"Si*": 18, "MoBr3*": 2.5, "MoBr2*": 0.42}, "most_limiting_step": "Br* + H* → HBr*, in the dose and purge of H2. Its barrier on the bare face is 2.17 eV. Made ten times faster both ways, it raises the growth a few cycles later from 0.017 to 0.41, the most of 13 tried that pile up no residue. Over the last 20 of 200 more cycles the mean growth is 0.41 with that haste, and 0.017 without."}}, "optB88-vdW": {"outcomes": {"50 to 375 °C": "no growth of Mo5Si3", "400 to 450 °C": "self-limited growth, off the film's composition", "475 to 650 °C": "self-limited growth, off the film's composition; a dose converts or removes nearly all of the main solid within reach, so the amounts may depend on that assumed depth"}, "°C": [100, 150, 200, 250, 300, 350, 400], "Mo in a cycle": [0, 0, 0, 0, 0, 0, 0.65], "Si in a cycle": [0, 0, 0, 0, 0, 0.0087, 1.3], "Mo from the precursor alone": [0, 0, 0, 0, 0, 0, 0], "at_375_°C_where_the_cycles_give_no_growth": {"left_on_each_nm2": {"Si*": 18, "MoBr3*": 2.4, "MoBr2*": 0.55, "Br*": 0.083}, "most_limiting_step": "Br* + H* → HBr*, in the dose and purge of H2. Its barrier on the bare face is 2.01 eV. Made ten times faster both ways, it raises the growth a few cycles later from 0.11 to 0.6, the most of 14 tried that pile up no residue. Over the last 20 of 200 more cycles the mean growth is 0.6 with that haste, and 0.11 without."}}, "RPBE": {"outcomes": {"50 to 275 °C": "no growth of Mo5Si3", "300 to 400 °C": "self-limited growth, off the film's composition", "425 to 550 °C": "self-limited growth, off the film's composition; a dose converts or removes nearly all of the main solid within reach, so the amounts may depend on that assumed depth", "575 to 650 °C": "etching; a dose converts or removes nearly all of the main solid within reach, so the amounts may depend on that assumed depth"}, "°C": [100, 150, 200, 250, 300, 350, 400], "Mo in a cycle": [0, 0, 0, 0, 0.91, 5.5, 6.7], "Si in a cycle": [0, 0, 0, 0.0065, 1.8, 11, 14], "Mo from the precursor alone": [0, 0, 0, 0, 0, 0.0055, 0], "at_275_°C_where_the_cycles_give_no_growth": {"left_on_each_nm2": {"Si*": 18, "MoBr3*": 2.4, "MoBr2*": 0.52, "Br*": 0.08}, "most_limiting_step": "MoBr* → Mo* + Br*, in the dose and purge of H2. Its barrier on the bare face is 1.15 eV. Made ten times faster both ways, it raises the growth a few cycles later from 0.054 to 0.44, the most of 18 tried that pile up no residue. Over the last 20 of 200 more cycles the mean growth is 0.44 with that haste, and 0.054 without. It makes a bare adatom, which real growth may not need."}}, "rev-vdW-DF2, if every adsorbate crowds every other": {"50 to 125 °C": "no growth of Mo5Si3, with solid MoBr2 favoured", "150 to 400 °C": "no growth of Mo5Si3", "425 to 625 °C": "self-limited growth, off the film's composition", "650 °C": "unlimited growth, off the film's composition; a dose converts or removes nearly all of the main solid within reach, so the amounts may depend on that assumed depth"}, "rev-vdW-DF2, if a metal atom can join or leave the film with one halogen, as at a kink": {"50 to 250 °C": "no growth of Mo5Si3", "275 to 400 °C": "self-limited growth, off the film's composition", "425 to 500 °C": "self-limited growth, off the film's composition; a dose converts or removes nearly all of the main solid within reach, so the amounts may depend on that assumed depth", "525 to 625 °C": "unlimited growth, off the film's composition; a dose converts or removes nearly all of the main solid within reach, so the amounts may depend on that assumed depth", "650 °C": "unlimited growth, off the film's composition"}}, "one_simulated_cycle": {"about": "Cycle 6 of rev-vdW-DF2's simulation at 400 °C, on each nm². Only the largest amounts are given.", "doses": [{"dose": "MoBr4", "gases_given_off_less_taken_up": {"MoBr4(g)": -2.5, "MoBr3(g)": 2.1, "SiBr2(g)": 1.1}, "left_after_its_purge": {"Si*": 16, "MoBr3*": 2.5, "MoBr2*": 0.5}, "change_in_solids": {"MoSi2(s)": 0.17}}, {"dose": "SiH4", "gases_given_off_less_taken_up": {"H2(g)": 4.6, "SiH4(g)": -2.3}, "left_after_its_purge": {"Si*": 18, "MoBr3*": 2.5, "MoBr2*": 0.41, "Br*": 0.062}, "change_in_solids": {"MoSi2(s)": 0.05}}, {"dose": "H2", "gases_given_off_less_taken_up": {"HBr(g)": 1.4, "H2(g)": -0.68, "SiBr2(g)": 0.19}, "left_after_its_purge": {"Si*": 17, "MoBr2*": 1.6, "MoBr3*": 1.1, "Br*": 0.35}, "change_in_solids": {"MoSi2(s)": 0.27}}]}, "simulated_window_up_to_400_°C": {"rev-vdW-DF2": "none", "r²SCAN+rVV10": "none", "optB88-vdW": "none", "RPBE": "none", "agreement": "No functional has one.", "rev-vdW-DF2, if every adsorbate crowds every other": "none", "rev-vdW-DF2, if a metal atom can join or leave the film with one halogen, as at a kink": "none", "self-limited growth, without the window's other conditions": {"rev-vdW-DF2": "375 to 400 °C", "r²SCAN+rVV10": "none", "optB88-vdW": "400 °C", "RPBE": "300 to 400 °C"}}}